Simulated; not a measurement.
{"formula": "Na3Tm2ScS6", "space_group": "C2/m", "property": "electric field gradients and quadrupole couplings", "method": {"name": "r²SCAN", "program": "our DFT code", "known_error": "In our tests on 74 crystals, 83 quadrupole couplings of various elements lay typically 10% from the measured ones, and within 25% four times in five, though small ones can be far off."}, "notes": ["The gradients are for atoms at rest. Vzz is the tensor's principal value of largest size. A coupling is the size of eQVzz/h, for the isotope's tabulated quadrupole moment Q (Stone, IAEA, INDC(NDS)-0833, 2021). A site's number counts its element's sites in the structure's order.", "Any hyperfine field from the 4f moments of Tm is left out.", "The remaining notes are on the crystal's structure and ground state.", "Tm is calculated as trivalent, with its 4f electrons held in the core, so their moment and levels are left out. Its PAW file is pslibrary's, regenerated with an added f projector that was set by agreement with VASP.", "Tm's empty 4f level may really lie below the conduction band, and narrow the gap.", "The gap in r²SCAN is usually too narrow, unless a real 4f level lies inside it."], "structure": {"cell": {"a": 6.691, "b": 11.59, "c": 6.958, "beta": 108.71}, "sites": [["Na", "2a", 0, 0, 0], ["Na", "4g", 0, 0.3328, 0], ["Tm", "4h", 0, 0.1666, 0.5], ["Sc", "2d", 0, 0.5, 0.5], ["S", "4i", 0.2496, 0, 0.7221], ["S", "8j", 0.2366, 0.3376, 0.7229]], "relaxed_in": "r²SCAN", "starting_structure": "a calculated one from the Alexandria database"}, "values": {"sites": {"Na1": {"Vzz_1e21_V_per_m2": -0.32, "asymmetry": 0.78, "Vzz_axis": "at 42° to its shortest bond (to S)", "isotope": "23Na", "quadrupole_coupling_size_MHz": 0.803, "highest_NQR_line_MHz": 0.441}, "Na2": {"Vzz_1e21_V_per_m2": -0.27, "asymmetry": 0.18, "Vzz_axis": "along c", "isotope": "23Na", "quadrupole_coupling_size_MHz": 0.678, "highest_NQR_line_MHz": 0.341}, "Tm": {"Vzz_1e21_V_per_m2": null}, "Sc": {"Vzz_1e21_V_per_m2": 0.187, "asymmetry": 0.72, "isotope": "45Sc", "quadrupole_coupling_size_MHz": 0.995, "highest_NQR_line_MHz": 0.202}, "S1": {"Vzz_1e21_V_per_m2": 1.23, "asymmetry": 0.13, "isotope": "33S", "quadrupole_coupling_size_MHz": 2.06, "highest_NQR_line_MHz": 1.04}, "S2": {"Vzz_1e21_V_per_m2": 1.22, "asymmetry": 0.04, "isotope": "33S", "quadrupole_coupling_size_MHz": 2.04, "highest_NQR_line_MHz": 1.02}}}, "ground_state": {"method": "r²SCAN", "program": "our DFT code", "energy_above_hull_meV_per_atom": 4, "magnetic_order_without_4f_moments": "none"}, "notes_on_the_results": {"notes": ["In 10²¹ V/m², Vzz comes out as +3.29 (asymmetry 0.06) at Tm. That isn't given as a value, since the 4f electrons are frozen as a round shell, which leaves out their own gradient."]}, "run_times": {"this_property": ["Our DFT code, r²SCAN single point with electric field gradients (12 atoms, 160 k-points): 23 s on 4 vCPUs (AMD EPYC)."]}}